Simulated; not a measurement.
{"formula": "LaBiCl6", "space_group": "C2/m", "property": "refractive index and optical absorption", "method": {"name": "r²SCAN+rVV10 by independent particles, moved to HSE06's gap, without excitons, local fields, phonons or spin–orbit coupling", "program": "dft", "known_error": "In our tests on 54 crystals with direct gaps over 1.2 eV, it missed the refractive index measured below the gap by 3% on average, while Abbe numbers were about a quarter too high, and absorption near the edge was often only half the measured."}, "notes": ["The onsets share the error of HSE06's gap. In our tests on 56 compounds of Tl, Pb or Bi, HSE06 without spin–orbit coupling missed the measured gap by 0.5 eV on average, and was usually too wide.", "Coordinates of k are in the reciprocal axes of the conventional cell.", "The remaining notes are on the crystal's structure and ground state.", "Without spin–orbit coupling, the gap in r²SCAN+rVV10 of a compound of Pb, Bi or Po can be far wider than the real one, as it is in PbTe and Bi₂Te₃.", "With spin–orbit coupling a gap in r²SCAN+rVV10 is usually too narrow, so it needn't be nearer the real one than the gap without."], "caution": "Some of these results are doubtful; see the notes after them.", "values": {"refractive_index_at_long_wavelengths": 1.94, "electronic_permittivity": 3.78, "refractive_index_at_589_nm": 2.01, "refractive_index_at_589_nm_by_polarisation": {"along b": 1.94, "at 33° from a": 2.03, "at 49° from c": 2.05}, "birefringence_at_long_wavelengths": 0.096, "birefringence_at_589_nm": 0.108, "abbe_number": 21, "onset_of_direct_absorption_at_1_per_μm_eV": 4.71, "onset_above_band_gap_eV": 0.01, "onset_of_direct_absorption_at_10_per_μm_eV": 4.77, "direct_absorption_at_589_nm_per_μm": 0, "efficiency_of_an_ideal_solar_cell_0.5_μm_thick_by_direct_absorption_percent": 0.0}, "structure": {"cell": {"a": 6.873, "b": 10.916, "c": 6.855, "beta": 105.53}, "sites": [["La", "2a", 0, 0, 0], ["Bi", "2d", 0, 0.5, 0.5], ["Cl", "4i", 0.2425, 0, 0.7364], ["Cl", "8j", 0.2368, 0.3328, 0.7487]], "relaxed_in": "r²SCAN+rVV10", "starting_structure": "a calculated one from the Alexandria database"}, "ground_state": {"method": "r²SCAN+rVV10", "program": "dft", "energy_above_hull_meV_per_atom": 104, "magnetic_order": "none"}, "notes_on_the_results": {"notes": ["Every transition is moved up by 0.50 eV, which makes the least direct gap 4.71 eV, as in HSE06. That is also its band gap, to within 0.02 eV.", "The transition across r²SCAN+rVV10's least direct gap, at the zone-boundary point k = (0, 0, 0.5), is allowed: its Kane energy 2|p|²/m is 2.36 eV, as a mean over polarisations.", "Some polarisation reaches 1 per μm at 4.71 eV, and at 4.83 eV all of them do, a spread of 0.12 eV. The first polarisation lies at 24° from c and the last along b, 90° apart.", "Up to 12 eV, the mean ε₂, smoothed by 0.1 eV, has peaks of 5.3 at 5.6 eV, 7.3 at 6.3 eV and 2.9 at 9.1 eV.", "Local fields would lower the index and the absorption most for light polarised perpendicular to its layers. In our tests on four layered semiconductors, that index less the one within the layers was 0.2 to 0.6 too high, so a large birefringence may be half the real one, and a small one many times too small or of the wrong sign. If p, d or f levels of Bi form a band edge, spin–orbit coupling mixes them, which can shrink the spread between polarisations. r²SCAN+rVV10 misplaces the f levels of La, so the transitions from or to them are unreliable.", "Spin–orbit coupling, which is left out, narrows the least direct gap by 1.13 eV, and may move the onsets by as much."]}, "run_times": {"this_property": ["HSE06 single point with band energies (8 atoms, 3×3×3 k-mesh, bands at 6 k-points): 15 s on 16 vCPUs (Intel Xeon).", "r²SCAN+rVV10 single point with independent-particle optics (8 atoms, 64 k-points, 90 bands, k·p interpolation between the k-points): 72 s on 4 vCPUs (Intel Xeon).", "r²SCAN+rVV10 single point with independent-particle optics (8 atoms, 64 k-points, 1 k-point for the optics, 34 empty bands): 36 s on 4 vCPUs (Intel Xeon).", "Together these used 11 vCPU-minutes."]}}